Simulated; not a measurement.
{"formula": "TlMgUCl6", "space_group": "P-31c", "property": "effective masses", "method": {"name": "r²SCAN+U without spin–orbit coupling or phonons, as the bare bands' conductivity masses, averaged over each edge's carriers at 300 K", "program": "The DFT code and BoltzTraP2 26.3.1"}, "notes": ["A carrier's mass is the harmonic mean over directions.", "The distance to the next band is the least at one k-point, among the states within 0.1 eV of the edge.", "A density-of-states mass is that of one band with both spins which would hold as many carriers.", "The moments are held in their order, which a real crystal may have lost at 300 K. Another order, even of nearly the same energy, can halve or double a heavy mass.", "Values are capped at 50 mₑ. A heavier mass is only rough, and the interpolation's noise can make it far too light.", "These masses can depend strongly on the U, and with the same U two codes differed by a quarter in one of our tests. Real carriers in such a crystal may hop as small polarons, which are left out.", "In reality an actinide's 5f bands are much changed by spin–orbit coupling and by correlation, which are left out, so the figures for any edge that is made of them are only a rough guide.", "The remaining notes are on the crystal's structure and ground state.", "The ground state's moments on uranium are the spins alone, without the orbital moments that spin–orbit coupling brings. The real moments on uranium, and their order, may be quite different, or they may vanish.", "In our tests on UO₂, CeO₂ and CeF₃, the gap in r²SCAN+U was about 1 to 3 eV too narrow (against the measured gaps in Chen and Kaltsoyannis, J. Phys. Chem. C 126, 11426, 2022; Lukens et al., Chemical Science, 2023; and Itoh et al., Journal of Luminescence, 2009).", "With spin–orbit coupling a gap in r²SCAN+U is usually too narrow, so it needn't be nearer the real one than the gap without.", "r²SCAN+U can choose the wrong magnetic order, or give one to a crystal that really has none."], "caution": "Some of these results are doubtful; see the notes after them.", "values": {"electron_mass_mₑ": 5.3, "electron_masses_by_direction_mₑ": {"in the ab plane": 4.0, "along c": 16}, "electron_density_of_states_mass_mₑ": 5.8, "effective_density_of_conduction_states_at_300_K_per_cm3": 3.5e+20, "conduction_bottom_at": "Γ", "distance_to_the_next_conduction_band_of_its_spin_eV": 0.0, "distance_to_the_conduction_bottom_of_the_other_spin_eV": 0.28, "hole_mass_mₑ": "over 50", "hole_masses_by_direction_mₑ": {"in the ab plane": "over 50", "along c": "over 50"}, "hole_density_of_states_mass_mₑ": 34, "effective_density_of_valence_states_at_300_K_per_cm3": 5e+21, "valence_top_at": "M", "distance_to_the_next_valence_band_of_its_spin_eV": 0.0, "distance_to_the_valence_top_of_the_other_spin_eV": 2.4}, "structure": {"cell": {"a": 6.947, "c": 13.617}, "sites": [["Tl", "2b", 0, 0, 0], ["Mg", "2c", "1/3", "2/3", 0.25], ["U", "2d", "2/3", "1/3", 0.25], ["Cl", "12i", 0.0276, 0.3844, 0.1415]], "relaxed_in": "r²SCAN+U (U = 1 eV on uranium)", "starting_structure": "a calculated one from the Alexandria database"}, "ground_state": {"method": "r²SCAN+U", "program": "dft", "energy_above_hull_meV_per_atom": 49, "magnetic_order": "ferromagnetic", "kind_of_order_is_decided_in_this_method": false}, "notes_on_the_results": {"notes": ["Holes, whose edge lies at M: 410 mₑ in the ab plane and 310 along c, with a harmonic mean of 370. Their density-of-states mass, that of one band with both spins which would hold as many carriers as all their valleys do, is 34.1 mₑ. At the edge's own wavevector, the next band of its spin lies 0.02 eV lower. Among the states within 0.1 eV of the edge, that vertical distance falls to zero. The other spin's edge lies about 2.40 eV lower.", "The remaining notes are on the crystal's structure and ground state.", "The magnetic order is undecided, since the lowest states are too close to rank with confidence."], "on_the_method": {"known_error": "We have no test on magnets or on bands as narrow as its electrons' and holes', whose masses depend strongly on the functional and the U, and whose real carriers often hop as small polarons."}}, "run_times": {"this_property": ["r²SCAN+U single point with band energies, 6 runs (18 atoms, 75 k-points, spin-polarised): from 35 s (bands at 17 k-points) to 5.2 min (bands at 320 k-points) on 16 vCPUs (Intel Xeon), summing to 13 min.", "BoltzTraP2, band interpolation and Boltzmann transport (18 atoms, 20 bands, 165 irreducible k-points): 20 s on 4 vCPUs (AMD EPYC).", "Together these used 3.5 vCPU-hours."]}}